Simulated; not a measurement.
{"formula": "SrCaCrF7", "space_group": "Pnma", "property": "orbital make-up of the electronic states", "method": {"name": "r²SCAN+U (U = 1 eV on Cr), with Löwdin's projections of the states", "program": "our DFT code", "known_error": "In our tests on eleven compounds of Cr to Ni, VASP's U, which acts on other orbitals than our DFT code's, gave the d states 1 to 9 points more of the valence edge, in one made the lowest empty state another band's, and moved the d states' centre up by up to 0.4 eV and the anion's p down by up to 0.6 in the five where those were compared, while another choice of orbitals often changes a share by 10 to 60% of itself."}, "notes": ["Our DFT code projects the states on free atoms' orbitals, made orthogonal by Löwdin's method, and our own script averages over energy, so counts and shares are approximate.", "A shell's centre is the mean energy of the middle 80% of its filled states, over all its element's atoms, and its marks are the means around their 10% and 90% points. Its count includes its share of the bonds, so a formally empty shell has one too.", "What a shell has below the lowest energy that is counted, as in the 2s bands of N, O and F, is left out, so its count can be short.", "Energies are from the valence-band top, and states are counted down to −12 eV. A shell may have gaps between its marks, so its centre is a mean and needn't be a level. Weight in a distant band can pull a mark far out, and the centre too.", "The U lowers the filled states of the shell that it acts on and raises the empty ones, so these figures depend on its size.", "The shares of the highest filled and the lowest empty state are means over any states that are degenerate with them. Those within 0.3 eV can differ, since a flatter band nearby can outweigh that state.", "The rest of the states lies in shells that aren't named, such as most elements' outer s, or in no orbital, as between the atoms. Most metals' empty p shells aren't projected on, so their neighbours' counts and shares take in part of that weight.", "The empty d shells of Sr and Ca are projected on for the shares, and not for the counts.", "The d shells of Sr and Ca are wide enough to take in part of the neighbours' states, so their weight in the filled states can be too high.", "The remaining notes are on the crystal's structure and ground state.", "In our tests on five chlorides and bromides, the gap in r²SCAN with a U was up to 1.5 eV too narrow. We have tested no fluoride, whose gap may be several eV too narrow.", "r²SCAN+U can choose the wrong magnetic order, or give one to a crystal that really has none."], "caution": "The crystal's structure or ground state is in some doubt; see the notes after the results.", "values": {"filled_shells": {"Cr 3d": {"electrons_per_atom": 3.8, "centre_eV": -2.01, "lower_mark_eV": -4.9, "upper_mark_eV": 0.0}, "F 2p": {"electrons_per_atom": 5.7, "centre_eV": -3.41, "lower_mark_eV": -4.8, "upper_mark_eV": -2.3}}, "shares_within_0.3_eV_of_the_valence_band_top_percent": {"Cr 3d": 70, "F 2p": 26, "Sr 4d": 1, "the rest": 3}, "shares_within_0.3_eV_of_the_conduction_band_bottom_percent": {"Cr 3d": 73, "F 2p": 18, "Ca 3d": 1, "Sr 4d": 1, "the rest": 7}, "shares_of_the_highest_filled_state_percent": {"Cr 3d": 69, "F 2p": 28, "Sr 4d": 1, "the rest": 2}, "shares_of_the_lowest_empty_state_percent": {"Cr 3d": 73, "F 2p": 16, "Ca 3d": 2, "Sr 4d": 1, "the rest": 8}, "other_spins_edge_below_the_valence_band_top_eV": 2.04, "other_spins_edge_above_the_conduction_band_bottom_eV": 0.86, "top_and_bottom_have_opposite_spins": false}, "structure": {"cell": {"a": 7.936, "b": 7.298, "c": 9.847}, "sites": [["Sr", "4c", 0.1967, 0.25, 0.1087], ["Ca", "4c", 0.3791, 0.25, 0.7562], ["Cr", "4c", 0.1833, 0.25, 0.4445], ["F", "4c", 0.1237, 0.25, 0.8606], ["F", "4c", 0.3927, 0.25, 0.3554], ["F", "4c", 0.4625, 0.25, 0.9769], ["F", "8d", 0.1152, 0.065, 0.3172], ["F", "8d", 0.2396, 0.5769, 0.0775]], "relaxed_in": "r²SCAN+U (U = 1 eV on Cr)", "starting_structure": "a calculated one from the Materials Project"}, "ground_state": {"method": "r²SCAN+U", "program": "our DFT code", "energy_above_hull_meV_per_atom": 1, "magnetic_order": "ferromagnetic", "kind_of_order_is_decided_in_this_method": false}, "notes_on_the_results": {"notes": ["The remaining notes are on the crystal's structure and ground state.", "The magnetic order is undecided, since the lowest states are too close to rank with confidence."]}, "run_times": {"this_property": ["Our DFT code, r²SCAN+U single point with density of states, 2 runs (40 atoms, 48 k-points, 336-point k-mesh for the density of states, spin-polarised): 3.2 to 3.9 min each on 16 vCPUs (AMD EPYC).", "Of these, the runs added for the analysis of the shells (methods run: r²SCAN+U) used 51 vCPU-minutes.", "Of these, the runs added for the analysis of the band edges (methods run: r²SCAN+U) used 63 vCPU-minutes.", "A calculation may also rest on runs that weren't added for it."]}}